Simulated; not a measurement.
{"formula": "TeO3", "space_group": "Pnna", "property": "Seebeck coefficient against doping and temperature", "of": {"carriers": "holes"}, "method": {"name": "Boltzmann equation at a constant relaxation time, on r²SCAN's bands with spin–orbit coupling", "program": "The DFT code and BoltzTraP2 26.3.1", "known_error": "In our only tests with gaps over 1 eV in r²SCAN, on three oxides and TiCoSb, whose gaps reach 2.2 eV, it fell short of all 14 measured coefficients, typically by a third. Our checks add no k-points between the lines that a note describes, so a value can occasionally be off by several times what they show, above all where many bands cross near an edge, as in a supercell."}, "notes": ["Each mass is that of one parabolic band with as many holes and the same conductivity or Seebeck coefficient.", "The values without an axis are for grains of all orientations side by side.", "While one sign of carrier conducts, the coefficient depends on how the relaxation time changes with energy, and not on its length. The second set of values has scattering in proportion to the density of states, which in doped crystals missed measurements by more, nearly always falling short, and sometimes had the wrong sign.", "Doping only moves the Fermi level in the static crystal's bands, which is crude at 10²¹ per cm³. Phonon drag and polarons are left out, and whether the crystal can be so doped or so heated isn't calculated.", "The remaining notes are on the crystal's structure and ground state.", "The gap in r²SCAN is typically 20 to 30% too narrow, by our tests."], "caution": "Some of these results are doubtful; see the notes after them.", "structure": {"cell": {"a": 5.141, "b": 4.819, "c": 8.363}, "sites": [["Te", "4c", 0.25, 0, 0.0925], ["O", "4d", 0.1136, 0.25, 0.25], ["O", "8e", 0.065, 0.2133, 0.9266]], "relaxed_in": "r²SCAN", "starting_structure": "a calculated one from the Alexandria database"}, "values": {"net_doping_per_cm3": [1e+18, 1e+19, 1e+20, 1e+21], "seebeck_coefficient_microvolt_per_K": {"300 K": [658, 460, 266, 106], "600 K": [754, 556, 360, 175], "900 K": [805, 607, 409, 217]}, "seebeck_coefficient_with_scattering_by_density_of_states_microvolt_per_K": {"300 K": [602, 404, 211, 57], "600 K": [690, 491, 295, 112], "900 K": [742, 544, 346, 155]}, "seebeck_coefficient_by_axis_microvolt_per_K": {"a": {"300 K": [663, 465, 272, 107], "600 K": [748, 550, 353, 163], "900 K": [798, 599, 402, 208]}, "b": {"300 K": [649, 451, 257, 108], "600 K": [765, 567, 371, 194], "900 K": [826, 627, 430, 239]}, "c": {"300 K": [659, 461, 268, 105], "600 K": [752, 554, 357, 171], "900 K": [800, 602, 404, 210]}}, "conductivity_over_relaxation_time_1e18_per_ohm_m_s": {"300 K": [0.0095, 0.095, 0.94, 8.4], "600 K": [0.008, 0.08, 0.79, 7.2], "900 K": [0.0062, 0.062, 0.62, 5.7]}, "conductivity_over_relaxation_time_by_axis_1e18_per_ohm_m_s": {"a": {"300 K": [0.0035, 0.035, 0.35, 3.3], "600 K": [0.003, 0.03, 0.29, 2.7], "900 K": [0.0022, 0.022, 0.22, 2.0]}, "b": {"300 K": [0.0059, 0.059, 0.58, 4.8], "600 K": [0.0049, 0.049, 0.49, 4.6], "900 K": [0.0042, 0.042, 0.42, 4.0]}, "c": {"300 K": [0.019, 0.19, 1.9, 17], "600 K": [0.016, 0.16, 1.6, 14], "900 K": [0.012, 0.12, 1.2, 11]}}, "fermi_level_below_the_valence_band_top_eV": {"300 K": [-0.13, -0.07, -0.01, 0.09], "600 K": [-0.33, -0.21, -0.09, 0.05], "900 K": [-0.55, -0.37, -0.19, 0.0]}, "conductivity_mass_in_electron_masses": {"300 K": [3.0, 3.0, 3.0, 3.3], "600 K": [3.5, 3.5, 3.6, 3.9], "900 K": [4.5, 4.5, 4.6, 4.9]}, "seebeck_mass_in_electron_masses": {"300 K": [3.6, 3.6, 3.6, 3.9], "600 K": [3.8, 3.8, 3.8, 3.8], "900 K": [3.7, 3.7, 3.7, 3.7]}, "highest_power_factor_over_relaxation_time_1e10_W_per_m_K2_s": {"300 K": 9.7, "600 K": 22, "900 K": 27}, "doping_at_that_power_factor_per_cm3": {"300 K": 7e+20, "600 K": 1e+21, "900 K": 1e+21}, "seebeck_coefficient_at_that_power_factor_microvolt_per_K": {"300 K": 127, "600 K": 175, "900 K": 217}, "gap_of_these_bands_eV": 2.21}, "ground_state": {"method": "r²SCAN", "program": "dft", "energy_above_hull_meV_per_atom": 42, "magnetic_order": "none"}, "notes_on_the_results": {"notes": ["The bands have a gap of 2.21 eV, against a gap of 2.20 eV without spin–orbit coupling.", "Within 0.3 eV of their top, the valence bands have maxima at Γ (one valley), at Γ (one valley, 0.23 eV lower) and at the zone-boundary point k = (0, 0.5, 0) (one valley, 0.29 eV lower). Here k is in the reciprocal axes of the conventional cell. Valleys with a barrier of under 15 meV between them count as one. Where two bands cross, the interpolation can make the crossing look like a valley.", "The sums count the calculated bands' states within 1.2 eV of the band edges, with BoltzTraP2's limit on the Fermi function's argument (fd._FD_XMAX) set to 60. For the second set, our script finds the mean squared velocity at each energy in bins of 0.005 meV, on up to eight randomly shifted k-meshes.", "BoltzTraP2 interpolated the bands from 373 k-points that symmetry leaves distinct, and misses further points near the edges by about 1 meV. The crystal's lattice planes lie up to 8.4 Å apart, so each k-point near a band edge was put on a line of 16 across the zone, at right angles to those planes. As a check, the sums were repeated with lines of half as many, and with a Fourier series that is smoother from one line to the next, each time with other random shifts. That changes the given tables of Seebeck coefficients and conductivities by 1% or less, with a coefficient's size taken as at least 86 μV/K and at most 500.", "The highest power factor is sought among the dopings of 10¹⁷ to 10²¹ per cm³ that give the coefficient the carriers' own sign, and leave the Fermi level within 0.5 eV of the gap. At 600 and 900 K it is still rising at one of those limits.", "The remaining notes are on the crystal's structure and ground state.", "The crystal lies 42 meV per atom above another structure of this formula, a measured one (COD 7035629) in space group R-3c."]}, "run_times": {"this_property": ["r²SCAN+SOC single point with band energies, 3 runs (16 atoms, 48 k-points): from 10 s (bands at 48 k-points) to 28 s (bands at 78 k-points) on 16 vCPUs (AMD EPYC), summing to 53 s.", "r²SCAN+SOC single point with band energies, 2 runs (16 atoms, 48 k-points, bands at 127 k-points): 76 s to 1.7 min each on 16 vCPUs (Intel Xeon).", "BoltzTraP2, band interpolation and Boltzmann transport, 3 runs (16 atoms, 14 bands): from 17 s (245 irreducible k-points) to 22 s (373 irreducible k-points) on 4 vCPUs (AMD EPYC), summing to 57 s.", "BoltzTraP2, band interpolation and search for valleys (16 atoms, 14 bands, 125 irreducible k-points): 4 s on 4 vCPUs (AMD EPYC).", "Together these used 66 vCPU-minutes."]}}